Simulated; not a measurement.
{"property": "formation energy and charge levels of a defect in a 2D semiconductor or insulator", "host": "monolayer WSe₂ (2H) under 2% biaxial tension", "formula": "WSe2", "defect": "an adatom of Al", "symbol": "Al_ad", "series": ["Adatoms on monolayer WSe₂ under 2% biaxial tension, with what is put in changing", "Al_ad in monolayer WSe₂, with the biaxial strain changing"], "method": "Plane-wave PAW DFT in our DFT code, on a free-standing monolayer that repeats only in its plane, with no symmetry and no vibrations. r²SCAN+rVV10 made 79 rough relaxations in a cell of 48 sites at one k-point, from different sites, remade bonds, random moves and net spins, and from the lowest neutral shapes among 120 relaxations in a learned potential. The search had no starts from the learned potential PET-MAD. In 3,051 other cases its starts gave a neutral form over 0.1 eV (4% of a typical gap) below the other first starts' in 1.0%, and such a form of another defect in 2.4%. That test covered only neutral states. r²SCAN+rVV10 relaxed the lowest few at each charge in the main cell of 108 sites at Γ, and HSE06, which has no dispersion here, relaxed the lowest few of those, and each charge's shape at the next. r²SCAN+rVV10 also tried HSE06's lowest. rev-vdW-DF2 relaxed only r²SCAN+rVV10's lowest, or failing that HSE06's. Each of these three functionals has its own lattice, which is strained and held. Forces were brought under 0.025 eV/Å. The charges from −2 to +2 were tried. The screened hybrid is a single point on HSE06's structure. It is r²SCAN with a share of exact exchange that follows the sheet's calculated screening, from 6% at short range to 100% at long range. Spin–orbit coupling is only in the values that name it, which are single points with any moment along the normal. Each listed charge's lowest state in the main cell was tested by our DFT code's search for lower electronic states. A charged cell is corrected to a lone defect by our own form of the dielectric-slab correction (after Komsa and others, Phys. Rev. X 4, 031044), with r²SCAN+rVV10's static polarisabilities and the far atoms' potentials.", "lab_check_and_known_error": "This kind missed its lab check for levels, sites and ionisation energies, and passed it for the type of doping. The levels were measured by tunnelling in Mo and W dichalcogenides on substrates, while these sheets are free, and are themselves uncertain by 0.1 to 0.35 eV. With spin–orbit shifts added, HSE06's one-electron levels missed 21 measured depths by 0.30 eV on average (14% of the gap, against a mark of 10%), mostly by being shallower, and ordered 87% of clearly different pairs rightly. Its charge transition levels missed 12 by 0.29 eV (15%), the screened hybrid's by 0.27 (14%), and both ordered only 55% rightly. HSE06 had the measured type of doping in 24 of 26 cases, and the site, shape or spin in 10 of 14, some of them measured on thicker crystals, and two hosts' ionisation energies missed by 3% on average. Before doubtful measurements were set aside those were 25 of 29, 10 of 15 and, for three hosts, 6%. No formation energy was checked against a measurement. In r²SCAN+rVV10, and mostly in Mo and W dichalcogenides, a cell about twice as large moved formation energies and levels by 0.02 eV on average (under 1% of the mean energy or gap), though a shallow carrier's can move by 0.2. In that functional VASP repeated 49 formation energies to 0.02 eV on average (0.7% of their mean size), and 99 levels to under 0.01 eV (0.3% of the gap). In 59 cases from across this kind, a search with three times the starts found an HSE06 state that was over 0.1 eV lower (4% of a typical gap) at 10 of 195 charges, by up to 0.85 eV, though at none in a Mo or W dichalcogenide.", "definitions": "A defect counts as named while its guests stay near their sites and no other atom leaves its own by most of a bond. Other defects of the same atoms, such as swaps, weren't searched in full. Charge transition levels are thermodynamic, between the lowest shapes and spins found at each charge, and include the weakly screened energy of charging a sheet in vacuum. Of the band gaps, only the screened hybrid's and G₀W₀'s have that energy too, so a level just beyond another method's edge (a negative depth) can be inside a free sheet's gap. The screened hybrid's depths can be a few tenths of an eV too large, as its gap is mostly wider than G₀W₀'s and lacks spin–orbit coupling. A substrate or a dielectric would narrow the gap, and make donors and acceptors shallower. A carrier spreads over the cell if its mean weight on the outer half of the atoms is over 60% of that on all. A charge that is only such a carrier isn't counted, and a method that doesn't hold a charge has no value for its levels. A defect that is positive at mid-gap acts as a donor, and one that is negative as an acceptor, while a neutral one may still be a deep trap. There two charges are given where a level lies within 0.1 eV, and a neutral defect's spread carrier counts as given up. The screening length is 2π times the in-plane polarisability. One-electron levels are Kohn–Sham eigenvalues above that method's valence band, aligned by the far atoms with no charge correction. They're among the ten bands on either side of the last filled one, less those that spread over the cell. Without spin or spin–orbit coupling each holds two electrons. HSE06's solid reservoirs have r²SCAN+rVV10's cells, which are scaled to its own minimum unless they hold layers, chains or molecules. In a limit that is rich in one of the host's elements, the monolayer sets the other's, and no further compound is considered. A method in which the monolayer is unstable against its elements has no such limits. Heights count from the bent sheet, and nearest atoms are in Å from the defect's middle, with z along the normal. Moments are Hirshfeld's. A small v is a vacancy.", "notes": ["At the charge +2, r²SCAN+rVV10 didn't hold a further hole at the defect.", "At the charge -1, r²SCAN+rVV10 didn't hold a further electron at the defect.", "At the charge -2, r²SCAN+rVV10 didn't hold a further electron at the defect."], "host_values": {"lattice_constants_Å": {"HSE06": [3.353], "r²SCAN+rVV10": [3.365], "rev-vdW-DF2": [3.37]}, "bonds_in_HSE06_Å": {"W–Se": [2.54]}, "band_gap_eV": {"HSE06": 1.79, "screened hybrid": 2.29, "r²SCAN+rVV10": 1.46, "rev-vdW-DF2": 1.37, "r²SCAN+rVV10 with spin–orbit coupling": 1.17}, "valence_band_from_the_vacuum_eV": {"HSE06": -5.56, "screened hybrid": -5.84, "r²SCAN+rVV10": -5.44, "rev-vdW-DF2": -5.41, "r²SCAN+rVV10 with spin–orbit coupling": -5.17}, "static_screening_length_in_r²SCAN+rVV10_Å": 45.5, "formation_energy_eV_per_formula_unit": {"HSE06": -1.91, "r²SCAN+rVV10": -1.59, "rev-vdW-DF2": -1.45}}, "formation_energy_when_neutral_eV": {"caution": "Some of these results are doubtful; see the notes after them.", "from fcc Al": {"HSE06": 2.38, "r²SCAN+rVV10": 2.4, "rev-vdW-DF2": 2.05}, "notes_on_the_results": {"caution": ["A carrier spreads over the cell, so this value depends on the cell's size. In r²SCAN+rVV10 it moves by +0.27 eV from Γ to the zone's boundary."]}}, "energy_released_as_the_free_neutral_atom_joins_the_sheet_eV": {"HSE06": 1.05, "r²SCAN+rVV10": 1.34, "rev-vdW-DF2": 1.3}, "charge_with_the_Fermi_level_at_mid_gap": {"HSE06": "+1", "screened hybrid": "+1", "r²SCAN+rVV10": "+1", "rev-vdW-DF2": "+1"}, "charges_stable_within_the_gap": {"HSE06": [1, 0], "screened hybrid": [1, 0]}, "charge_transition_levels": [{"transition": "(+1/0)", "caution": "Some of these results are doubtful; see the notes after them.", "from_the_vacuum_eV": {"HSE06": -4.24, "screened hybrid": -4.29, "r²SCAN+rVV10": -4.39, "rev-vdW-DF2": -4.42, "r²SCAN+rVV10 with spin–orbit coupling": -4.4}, "above_the_valence_band_eV": {"HSE06": 1.32, "screened hybrid": 1.55, "r²SCAN+rVV10": 1.05, "rev-vdW-DF2": 0.99, "r²SCAN+rVV10 with spin–orbit coupling": 0.77}, "below_the_conduction_band_eV": {"HSE06": 0.47, "screened hybrid": 0.73, "r²SCAN+rVV10": 0.41, "rev-vdW-DF2": 0.38, "r²SCAN+rVV10 with spin–orbit coupling": 0.4}, "notes_on_the_results": {"caution": ["A carrier spreads over the cell, so this is a shallow, band-like level whose depth is mostly set by the cell's size, above all in the screened hybrid. In r²SCAN+rVV10 it moves by +0.26 eV from Γ to the zone's boundary."]}}], "agreement_of_the_methods": "HSE06, r²SCAN+rVV10 and rev-vdW-DF2 agree on the sign of the formation energy from the elements, and span 0.35 eV, or 15% of the largest. HSE06, screened hybrid, r²SCAN+rVV10 and rev-vdW-DF2 agree on its charge at mid-gap. From the vacuum, the 4 functionals' (+1/0) levels span 0.18 eV, or 10% of HSE06's gap.", "states": [{"charge": 1, "method": "HSE06", "net_spin_μB": 0, "structure": "One Al lies 1.93 Å beyond the sheet's outer plane of atoms, in line with a site of W along the normal, with 3 Se at 2.77 Å.", "Bader_charges_e": ["Al +0.87"], "one_electron_levels_in_the_gap_eV": {"HSE06": [], "r²SCAN+rVV10 with spin–orbit coupling": []}, "charge_correction_eV": 0.8, "nearest_atoms": ["Al 0.00 0.00 3.60", "Se 0.00 1.99 1.67", "Se 1.72 -0.99 1.67", "Se -1.72 -0.99 1.67", "W 0.00 0.00 0.07"]}, {"charge": 0, "method": "HSE06", "net_spin_μB": 1, "structure": "One Al lies 1.84 Å beyond the sheet's outer plane of atoms, in line with a site of W along the normal, with 3 Se at 2.72 Å and 1 W at 3.44 Å.", "largest_moments_μB": ["W 0.18", "W 0.10", "W 0.10", "W 0.10", "W 0.08", "W 0.08", "W 0.08"], "Bader_charges_e": ["Al +0.87"], "electrons_spread_over_the_cell": 1, "one_electron_levels_in_the_gap_eV": {"HSE06": [], "r²SCAN+rVV10 with spin–orbit coupling": []}, "nearest_atoms": ["Al 0.00 0.00 3.52", "Se 0.00 2.00 1.67", "Se 1.73 -1.00 1.67", "Se -1.73 -1.00 1.67", "W 0.00 0.00 0.08"]}], "lowest_neutral_shapes_of_the_search": [{"method": "r²SCAN+rVV10, roughly, in the small cell", "above_the_lowest_eV": 0.0, "net_spin_μB": 1, "structure": "One Al lies 1.80 Å beyond the sheet's outer plane of atoms, in line with a site of W along the normal, with 3 Se at 2.70 Å and 1 W at 3.40 Å."}, {"method": "r²SCAN+rVV10, roughly, in the small cell", "above_the_lowest_eV": 0.29, "net_spin_μB": 1, "structure": "One Al lies 1.95 Å beyond the sheet's outer plane of atoms, in a hollow, with 3 Se at 2.75 (×2) and 2.83 Å."}], "run_times": ["r²SCAN+rVV10 single point in our DFT code (48 atoms): 22 s on 4 vCPUs (AMD EPYC).", "r²SCAN+rVV10 rough relaxations of the search, up to eight in turn, in our DFT code, 15 runs (49 atoms): 55 to 6,800 s each on 4 vCPUs (AMD EPYC 9755).", "relaxations with a learned potential, and not DFT (49 atoms): 6 s on one shared H100.", "r²SCAN+rVV10 single point in our DFT code, 4 runs (108 to 109 atoms): 34 to 146 s each on 16 vCPUs (AMD EPYC, AMD EPYC 9755, Intel Xeon 6975P-C).", "r²SCAN+rVV10 relaxation in our DFT code, 9 runs (109 atoms): 100 to 336 s each on 16 vCPUs (AMD EPYC 9755, Intel Xeon 6975P-C).", "HSE06 single point in our DFT code (108 atoms): 14 s on one H200.", "HSE06 relaxation in our DFT code, 2 runs (109 atoms): 15 to 27 s each on one H100.", "HSE06 search for a lower electronic state in our DFT code, 2 runs (109 atoms): 54 to 75 s each on one H100.", "r²SCAN+rVV10 search for a lower electronic state in our DFT code, 2 runs (109 atoms): 569 to 701 s each on 16 vCPUs (AMD EPYC 9755, Intel Xeon 6975P-C).", "screened hybrid single point in our DFT code (108 atoms): 32 s on one H200.", "screened hybrid single point with a search for a lower electronic state in our DFT code, 2 runs (109 atoms): 41 to 142 s each on one H100.", "rev-vdW-DF2 single point in our DFT code (108 atoms): 33 s on 16 vCPUs (AMD EPYC).", "rev-vdW-DF2 relaxation with a search for a lower electronic state in our DFT code, 2 runs (109 atoms): 205 to 259 s each on 16 vCPUs (AMD EPYC 9755, Intel Xeon 6975P-C).", "r²SCAN+rVV10 spin–orbit single point in our DFT code (108 atoms): 16 s on one H200.", "r²SCAN+rVV10 spin–orbit single point with a search for a lower electronic state in our DFT code, 2 runs (109 atoms): 21 to 77 s each on one H100."]}